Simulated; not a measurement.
{"formula": "C12H8AgF3N2O4S", "space_group": "P-1", "property": "effective masses", "method": {"name": "r²SCAN+rVV10 without spin–orbit coupling or phonons, as the bare bands' conductivity masses, averaged over each edge's carriers at 300 K", "program": "The DFT code and BoltzTraP2 26.3.1"}, "notes": ["A carrier's mass is the harmonic mean over directions.", "The distance to the next band is the least at one k-point, among the states within 0.1 eV of the edge.", "A density-of-states mass gives the effective density of states at 300 K, and can lie under the conductivity mass where a band isn't parabolic.", "Values are capped at 50 mₑ. A heavier mass is only rough, and the interpolation's noise can make it far too light.", "Coordinates of k are in the reciprocal axes of the conventional cell.", "The remaining notes are on the crystal's structure and ground state.", "r²SCAN+rVV10 puts Cu's and Ag's filled d levels too high, so such a compound's gap is typically 0.6 to 1.1 eV too narrow, and can close."], "structure": {"cell": {"a": 8.78, "b": 8.995, "c": 9.994, "alpha": 91.5, "beta": 73.75, "gamma": 64.61}, "sites": [["Ag", "2i", 0.0923, 0.0513, 0.2114], ["C", "2i", 0.0043, 0.5654, 0.7816], ["C", "2i", 0.0141, 0.2702, 0.483], ["C", "2i", 0.0067, 0.5735, 0.1686], ["C", "2i", 0.0191, 0.1702, 0.5866], ["C", "2i", 0.1413, 0.6535, 0.5528], ["C", "2i", 0.1563, 0.5519, 0.0594], ["C", "2i", 0.1614, 0.536, 0.6572], ["C", "2i", 0.2625, 0.2574, 0.0511], ["C", "2i", 0.2693, 0.7821, 0.3801], ["C", "2i", 0.2863, 0.679, 0.4808], ["C", "2i", 0.287, 0.3905, 0.0001], ["C", "2i", 0.4729, 0.8638, 0.7175], ["O", "2i", 0.1357, 0.0457, 0.858], ["O", "2i", 0.2488, 0.7436, 0.8039], ["O", "2i", 0.3023, 0.4113, 0.6355], ["O", "2i", 0.3276, 0.8621, 0.9826], ["N", "2i", 0.1213, 0.2777, 0.1595], ["N", "2i", 0.1189, 0.8576, 0.3467], ["H", "2i", 0.1013, 0.3037, 0.7845], ["H", "2i", 0.1298, 0.2881, 0.432], ["H", "2i", 0.1375, 0.1081, 0.6168], ["H", "2i", 0.1691, 0.6584, 0.0206], ["H", "2i", 0.3595, 0.1297, 0.0051], ["H", "2i", 0.379, 0.8069, 0.3251], ["H", "2i", 0.4066, 0.3666, 0.9149], ["H", "2i", 0.4095, 0.6237, 0.5048], ["S", "2i", 0.2735, 0.8806, 0.8566], ["F", "2i", 0.3938, 0.2912, 0.3084], ["F", "2i", 0.4383, 0.8991, 0.5968], ["F", "2i", 0.4705, 0.0298, 0.2438]], "relaxed_in": "r²SCAN+rVV10", "starting_structure": "a measured one from the Crystallography Open Database"}, "values": {"electron_mass_mₑ": 9.1, "electron_masses_by_direction_mₑ": {"at 3° from [10−1]": 3.5, "at 6° from [101]": 33, "at 4° from the normal to the ac plane": "over 50"}, "electron_density_of_states_mass_mₑ": 9.3, "effective_density_of_conduction_states_at_300_K_per_cm3": 7.1e+20, "conduction_bottom_at": "zone-boundary point k = (0, 0.5, 0)", "distance_to_the_next_conduction_band_eV": 0.04, "hole_mass_mₑ": "over 50", "hole_masses_by_direction_mₑ": {"at 16° from c": 47, "at 18° from [11−1]": "over 50", "at 27° from [1−1−1]": "over 50"}, "hole_density_of_states_mass_mₑ": 19, "effective_density_of_valence_states_at_300_K_per_cm3": 2e+21, "valence_top_at": "zone-boundary point k = (0.5, 0.5, 0.5)", "distance_to_the_next_valence_band_eV": 0.0}, "ground_state": {"method": "r²SCAN+rVV10", "program": "dft", "energy_above_hull_meV_per_atom": 317, "magnetic_order": "none"}, "notes_on_the_results": {"notes": ["Electrons, whose edge lies at the zone-boundary point k = (0, 0.5, 0): 3.46 mₑ at 3° from [10−1], 33.1 at 6° from [101] and 91 at 4° from the normal to the ac plane, with a harmonic mean of 9.08. Their density-of-states mass, with all bands and valleys, is 9.26 mₑ. At the edge's own wavevector, the next band lies 0.23 eV higher. Among the states within 0.1 eV of the edge, that vertical distance falls to about 0.04 eV.", "Holes, whose edge lies at the zone-boundary point k = (0.5, 0.5, 0.5): 46.7 mₑ at 16° from c, 84 at 18° from [11−1] and 160 at 27° from [1−1−1], with a harmonic mean of 76. Their density-of-states mass, with all bands and valleys, is 18.6 mₑ. At the edge's own wavevector, the next band lies 0.08 eV lower. Among the states within 0.1 eV of the edge, that vertical distance falls to zero.", "The remaining notes are on the crystal's structure and ground state.", "Its volume ends 8% smaller than in the measured structure from which it began. The calculation leaves out thermal and zero-point expansion."], "on_the_method": {"known_error": "We have no test on crystals of molecules or on bands as narrow as its electrons' and holes', whose masses depend strongly on the functional, and whose real carriers often hop as small polarons."}}, "run_times": {"this_property": ["r²SCAN+rVV10 single point with band energies, 6 runs (62 atoms, 18 k-points): from 16 s (bands at 7 k-points) to 2.2 min (bands at 320 k-points) on 16 vCPUs, summing to 5.6 min.", "BoltzTraP2, band interpolation and Boltzmann transport (62 atoms, 4 bands, 323 irreducible k-points): 4 s on 4 vCPUs (AMD EPYC).", "Together these used 89 vCPU-minutes."]}}